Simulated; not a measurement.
{"formula": "YAgO3", "space_group": "Pbcm", "property": "electric field gradients and quadrupole couplings", "method": {"name": "r²SCAN", "program": "dft", "known_error": "In our tests on 74 crystals, 83 quadrupole couplings of various elements lay typically 10% from the measured ones, and within 25% four times in five, though small ones can be far off."}, "notes": ["The gradients are for atoms at rest. Vzz is the tensor's principal value of largest size. A coupling is the size of eQVzz/h, for the isotope's tabulated quadrupole moment Q (Stone, IAEA, INDC(NDS)-0833, 2021). A site's number counts its element's sites in the structure's order.", "The remaining notes are on the crystal's structure and ground state.", "In our tests on oxides and fluorides of Cu or Ag that is beyond divalent, the gap in r²SCAN was typically 45 to 65% narrower than HSE06's, which may itself be too wide."], "structure": {"cell": {"a": 3.755, "b": 12.71, "c": 5.528}, "sites": [["Y", "4d", 0.2403, 0.0769, 0.25], ["Ag", "4d", 0.434, 0.8282, 0.25], ["O", "4c", 0.2935, 0.25, 0], ["O", "8e", 0.2444, 0.576, 0.5007]], "relaxed_in": "r²SCAN", "starting_structure": "a guess, made by putting other elements into a known structure and scaling its cell"}, "values": {"sites": {"Y": {"Vzz_1e21_V_per_m2": 6.59, "asymmetry": 0.68}, "Ag": {"Vzz_1e21_V_per_m2": 1.71, "asymmetry": 0.07}, "O1": {"Vzz_1e21_V_per_m2": -10.9, "asymmetry": 0.77, "Vzz_axis": "at 90° to its shortest bond (to Ag)", "isotope": "17O", "quadrupole_coupling_size_MHz": 6.76, "highest_NQR_line_MHz": 1.86}, "O2": {"Vzz_1e21_V_per_m2": 12.1, "asymmetry": 0.03, "Vzz_axis": "towards a neighbouring Ag", "isotope": "17O", "quadrupole_coupling_size_MHz": 7.48, "highest_NQR_line_MHz": 2.24}}}, "ground_state": {"method": "r²SCAN", "program": "dft", "energy_above_hull_meV_per_atom": 29, "magnetic_order": "none"}, "notes_on_the_results": {"notes": ["By Löwdin's projections, O1's p orbital along the axis of Vzz holds 1.82 electrons, and the two across it 1.57 each on average; O2's p orbital along the axis of Vzz holds 1.48 electrons, and the two across it 1.76 each on average. These counts move charge from anions to cations, so they compare only between sites with like neighbours, and to about 0.03 electron. In our tests such counts followed large changes of a gradient, but not always those of about 10%."]}, "run_times": {"this_property": ["r²SCAN single point with electric field gradients (20 atoms, 140 k-points): 19 s on 4 vCPUs (AMD EPYC).", "r²SCAN single point (20 atoms, 140 k-points): 29 s on 4 vCPUs (AMD EPYC).", "Together these used 3.2 vCPU-minutes."]}}